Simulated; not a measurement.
{"formula": "CdSiAsP", "space_group": "I2_12_12_1", "property": "Seebeck coefficient against doping and temperature", "of": {"carriers": "electrons"}, "method": {"name": "Boltzmann equation at a constant relaxation time, on HSE06's bands with spin–orbit coupling, as our own script fitted them to its levels and r²SCAN's", "program": "The DFT code and BoltzTraP2 26.3.1"}, "notes": ["Each mass is that of one parabolic band with as many electrons and the same conductivity or Seebeck coefficient.", "The values without an axis are for grains of all orientations side by side.", "While one sign of carrier conducts, the coefficient depends on how the relaxation time changes with energy, and not on its length. The second set of values has scattering in proportion to the density of states, which in doped crystals missed measurements by more, nearly always falling short, and sometimes had the wrong sign.", "Doping only moves the Fermi level in the static crystal's bands, which is crude at 10²¹ per cm³. Phonon drag and polarons are left out, and whether the crystal can be so doped or so heated isn't calculated.", "The remaining notes are on the crystal's structure and ground state.", "The gap in r²SCAN is typically 20 to 30% too narrow, by our tests."], "caution": "Some of these results are doubtful; see the notes after them.", "values": {"net_doping_per_cm3": [1e+18, 1e+19, 1e+20, 1e+21], "seebeck_coefficient_microvolt_per_K": {"300 K": [-356, -180, -87, -38], "600 K": [-495, -306, -155, -72], "900 K": [-583, -388, -215, -103]}, "seebeck_coefficient_with_scattering_by_density_of_states_microvolt_per_K": {"300 K": [-291, -111, -32, -6], "600 K": [-390, -200, -68, -10], "900 K": [-463, -269, -109, -19]}, "seebeck_coefficient_by_axis_microvolt_per_K": {"a": {"300 K": [-354, -176, -81, -39], "600 K": [-485, -295, -146, -75], "900 K": [-571, -377, -206, -109]}, "b": {"300 K": [-355, -178, -83, -34], "600 K": [-489, -299, -149, -67], "900 K": [-574, -379, -207, -98]}, "c": {"300 K": [-361, -190, -100, -41], "600 K": [-519, -330, -173, -75], "900 K": [-608, -412, -233, -103]}}, "conductivity_over_relaxation_time_1e18_per_ohm_m_s": {"300 K": [0.087, 0.84, 7.6, 60], "600 K": [0.079, 0.78, 7.3, 59], "900 K": [0.073, 0.73, 6.9, 57]}, "conductivity_over_relaxation_time_by_axis_1e18_per_ohm_m_s": {"a": {"300 K": [0.1, 0.97, 7.9, 54], "600 K": [0.087, 0.85, 7.5, 54], "900 K": [0.076, 0.75, 7.0, 54]}, "b": {"300 K": [0.1, 0.98, 8.4, 59], "600 K": [0.09, 0.88, 8.0, 58], "900 K": [0.08, 0.79, 7.4, 56]}, "c": {"300 K": [0.059, 0.57, 6.4, 67], "600 K": [0.061, 0.61, 6.5, 65], "900 K": [0.063, 0.63, 6.5, 62]}}, "undoped_seebeck_coefficient_microvolt_per_K": {"900 K": -340}, "undoped_seebeck_coefficient_with_scattering_by_density_of_states_microvolt_per_K": {"900 K": -715}, "undoped_seebeck_coefficient_by_axis_microvolt_per_K": {"a": {"900 K": -355}, "b": {"900 K": -406}, "c": {"900 K": -247}}, "undoped_conductivity_over_relaxation_time_1e18_per_ohm_m_s": {"900 K": 6.2e-05}, "undoped_conductivity_over_relaxation_time_by_axis_1e18_per_ohm_m_s": {"a": {"900 K": 6.4e-05}, "b": {"900 K": 6.5e-05}, "c": {"900 K": 5.7e-05}}, "undoped_carriers_of_each_sign_per_cm3": {"900 K": 550000000000000.0}, "fermi_level_above_the_conduction_band_bottom_eV": {"300 K": [-0.04, 0.04, 0.17, 0.47], "600 K": [-0.15, -0.02, 0.15, 0.46], "900 K": [-0.29, -0.1, 0.1, 0.43]}, "conductivity_mass_in_electron_masses": {"300 K": [0.33, 0.34, 0.37, 0.47], "600 K": [0.36, 0.36, 0.39, 0.47], "900 K": [0.39, 0.39, 0.41, 0.49]}, "seebeck_mass_in_electron_masses": {"300 K": [0.34, 0.37, 0.66, 1.3], "600 K": [0.51, 0.53, 0.69, 1.2], "900 K": [0.67, 0.68, 0.78, 1.2]}, "highest_power_factor_over_relaxation_time_1e10_W_per_m_K2_s": {"300 K": 8.6, "600 K": 31, "900 K": 61}, "doping_at_that_power_factor_per_cm3": {"300 K": 1e+21, "600 K": 1e+21, "900 K": 1e+21}, "seebeck_coefficient_at_that_power_factor_microvolt_per_K": {"300 K": -38, "600 K": -72, "900 K": -103}, "with_a_coefficient_of_at_least_100_microvolt_per_K": {"highest_power_factor_over_relaxation_time_1e10_W_per_m_K2_s": {"300 K": 5.3, "600 K": 21}, "doping_at_that_power_factor_per_cm3": {"300 K": 7e+19, "600 K": 3e+20}, "seebeck_coefficient_at_that_power_factor_microvolt_per_K": {"300 K": -100, "600 K": -100}}, "gap_of_these_bands_eV": 1.82}, "structure": {"cell": {"a": 5.766, "b": 5.846, "c": 10.705}, "sites": [["Cd", "4c", 0, 0.25, 0.1173], ["Si", "4c", 0, 0.25, 0.6208], ["As", "4a", 0.2884, 0, 0.25], ["P", "4b", 0.25, 0.5485, 0]], "relaxed_in": "r²SCAN", "starting_structure": "a calculated one, made by putting other elements into a structure from the Materials Project or the Crystallography Open Database and relaxing it with the learned potential PET-OMat"}, "ground_state": {"method": "r²SCAN", "program": "dft", "energy_above_hull_meV_per_atom": 6, "magnetic_order": "none"}, "notes_on_the_results": {"notes": ["The bands are r²SCAN's, corrected by a fit to HSE06's own levels at 44 k-points. Near the edges the fit misses a point that is left out of it by about 2 meV, on average.", "The bands have a gap of 1.82 eV, against a gap of 1.47 eV in r²SCAN with spin–orbit coupling.", "Within 0.3 eV of their bottom, the conduction bands have minima at Γ (one valley) and at a point near k = (0.18, 0, 0.99) (2 valleys, 0.12 eV higher). Here k is in the reciprocal axes of the conventional cell. Valleys with a barrier of under 15 meV between them count as one. Where two bands cross, the interpolation can make the crossing look like a valley.", "The sums count the calculated bands' states within 1.2 eV of the band edges, with BoltzTraP2's limit on the Fermi function's argument (fd._FD_XMAX) set to 60. For the second set, our script finds the mean squared velocity at each energy in bins of 0.005 meV, on up to eight randomly shifted k-meshes.", "BoltzTraP2 interpolated the bands from 285 k-points that symmetry leaves distinct, and misses further points near the edges by about 1 meV. As a check, the sums were repeated with those further points in the interpolation, with other random shifts. That changes the given tables of Seebeck coefficients and conductivities by 1% or less, with a coefficient's size taken as at least 86 μV/K and at most 500.", "The undoped values hang on the gap, and the coefficient above all on the assumption that electrons and holes have the same relaxation time. At 900 K they hold only for a perfect crystal, since a real one's defects can outnumber so few carriers. At 300 and 600 K so few carriers cross the gap that they aren't given.", "The highest power factor is sought among the dopings of 10¹⁷ to 10²¹ per cm³ that give the coefficient the carriers' own sign, and leave the Fermi level within 0.5 eV of the gap. At 300, 600 and 900 K it is still rising at one of those limits. At 300 and 600 K its coefficient is under 100 μV/K in size, so the carriers' own conduction of heat would leave a poor thermoelectric."], "on_the_method": {"known_error": "In our only tests with gaps over 1 eV in r²SCAN, on three oxides and TiCoSb, whose gaps reach 2.2 eV, it fell short of all 14 measured coefficients, typically by a third."}}, "run_times": {"this_property": ["r²SCAN+SOC single point with band energies, 3 runs (8 atoms, 72 k-points): from 17 s (bands at 48 k-points) to 36 s (bands at 132 k-points) on 16 vCPUs (AMD EPYC), summing to 89 s.", "r²SCAN+SOC single point with band energies, 2 runs (8 atoms, 72 k-points): 26 s (bands at 3 k-points) and 27 s (bands at 8 k-points) on 4 vCPUs (AMD EPYC).", "Gaussian-process model of a hybrid's correction to the bands, 3 runs: 2 s each on 4 vCPUs (Intel Xeon), summing to 6 s.", "HSE06+SOC single point with band energies, 2 runs (8 atoms, 3×3×3 k-mesh, light settings): 2.4 min (bands at 16 k-points) and 2.5 min (bands at 20 k-points) on 16 vCPUs (AMD EPYC).", "BoltzTraP2, band interpolation and Boltzmann transport, 2 runs (8 atoms, 14 bands): 16 s (317 irreducible k-points) and 18 s (285 irreducible k-points) on 4 vCPUs (AMD EPYC).", "BoltzTraP2, band interpolation and search for valleys (8 atoms, 14 bands, 285 irreducible k-points): 4 s on 4 vCPUs (Intel Xeon).", "Together these used 1.8 vCPU-hours."]}}